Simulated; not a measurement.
{"fragment": "RhF4", "formula": "RhF4", "face": "RhAl(110)", "about": "Part of a network of reactions for the thermal atomic layer deposition of RhAl on itself. The slab was cut from the crystal at rev-vdW-DF2's lattice (a = 2.990 Å), and is 6.4 Å thick, with its lowest 50% of atoms held and Al and Rh outermost. In rev-vdW-DF2 it had the lowest surface energy of 8 endings of 5 low-index faces that aren't polar, each in its smallest cell, at chemical potentials midway between those of the film's equilibria with its two neighbouring solids. In rev-vdW-DF2's tests of this slab with Cl, CO and an adatom, a finer k-mesh than the energies' moved an energy of adsorption by up to 0.04 eV (2.3%), a wider cell (where the site was the same) by 0.009 eV (0.5%), and more held layers by 0.06 eV (3.7%), where the percentages are of those energies' mean size.", "method": "Plane-wave PAW DFT. rev-vdW-DF2 made the structures and vibrations, from starts that learned potentials proposed, and r²SCAN+rVV10, optB88-vdW and RPBE are single points on those structures. optB88-vdW is close kin to rev-vdW-DF2, so their agreement shows little, and RPBE has no dispersion, so it binds large fragments too weakly. A star marks what is adsorbed. Each fragment is alone in its cell on a clean face, where a film that grows is crowded and rough. Energies are electronic, with no zero-point energy unless they say so. The slab is Al32Rh32, with its lowest 32 atoms held, in a cell of 1.01 nm² by 22.5 Å, with a dipole correction. Its k-mesh is 2×2 shifted for structures and 3×3 for energies, which are extrapolated from a Gaussian smearing of 0.2 eV. Each energy had a search for lower electronic states. rev-vdW-DF2's also tested for a magnet, and the other methods have spin only where it found one. Free molecules and solids were relaxed in rev-vdW-DF2 too, in cells and meshes of their own, and each method has one cutoff for them and the slab. Atoms count as bonded within 1.22 times the sum of their covalent radii plus 0.1 Å, and hollows of different stacking aren't told apart. Wavenumbers are with the slab held still, so by the reduced mass the stretch of a bond to one of its atoms is too low, by up to about half where that atom is much the lighter.", "search": "The learned potential PET-MAD relaxed 112 starts, which were made by docking it at random sites. It then tried 96 changes to the lowest. Another learned potential relaxed 144 more starts. DFT relaxed 2 of the proposed structures.", "known_errors": ["Against 9 binding energies of H, O and small molecules on Ru, Rh and Ir, derived from measurements, the mean absolute error was 0.33 eV (29% of the mean size) in rev-vdW-DF2, 0.49 (43%) in r²SCAN+rVV10, 0.33 (29%) in optB88-vdW and 0.29 (25%) in RPBE. In rev-vdW-DF2, all of them were too strong. RPBE's error is mostly that of NH₃ and two alkanes, which it binds too weakly or not at all. In rev-vdW-DF2, 7 differences between them of over 0.2 eV (0.61 on average) were 25% off, and 100% had the right sign. So rev-vdW-DF2 missed our pass mark (0.2 eV and 25%, with differences under 50% off and 85% right in sign). Trends between faces are barely tested. No measured case had a halogen, a precursor or a large ligand, or was on Mo or a compound.", "In all 26 whole reactions that were checked against tabulated enthalpies (of metal halides, carbonyls and RuO₄), all four methods put the way from the gaseous precursor to the film too far uphill, by a mean 1.6 to 1.9 eV a molecule (47% to 57% of the mean size). Their spread doesn't show this error, and how it's shared among the steps is unknown.", "A random 75 early fragments were searched again, about three times as hard and from another seed. In rev-vdW-DF2 that found a state over 0.1 eV lower (3% of a mean formation energy) in 6 of them, by at most 0.8 eV. The larger ones among them had had about 50 to 65 starts on PET-MAD, where later ones have 112."], "first_starts_that_became_something_else_on_PET-MAD": {"RhF2* + 2 F*": 6, "RhF3* + F*": 3}, "adsorption_energy_eV": {"reaction": "RhF4(g) → RhF4*", "unpaired_electrons_in_the_gas": 3, "rev-vdW-DF2": -6.54, "r²SCAN+rVV10": -6.84, "optB88-vdW": -6.87, "RPBE": -5.2, "range": "1.67 eV, 26% of their mean size (0.33 eV without RPBE)", "signs": "agree"}, "formation_energy_eV": {"reaction": "Rh(solid) + 4 HF(g) → RhF4* + 2 H2(g)", "rev-vdW-DF2": -1.51, "r²SCAN+rVV10": -1.97, "optB88-vdW": -2.13, "RPBE": -0.53, "range": "1.60 eV, 104% of their mean size (0.62 eV without RPBE)", "signs": "agree"}, "desorption": {"about": "Whole, by detailed balance with an ideal gas, assuming that every collision sticks with no barrier, on 15 sites a nm². It may react sooner. The adsorbate's atoms vibrate harmonically on a rigid slab, with imaginary modes and those under 50 cm⁻¹ raised to that, which understates the entropy of what is loosely bound.", "°C": [200, 300, 400], "rev-vdW-DF2_zero_point_change_on_adsorbing_eV": 0.02, "free_energy_of_adsorption_at_10_Pa_eV": {"rev-vdW-DF2": [-5.09, -4.8, -4.52], "r²SCAN+rVV10": [-5.39, -5.1, -4.81], "optB88-vdW": [-5.42, -5.13, -4.84], "RPBE": [-3.75, -3.46, -3.17]}, "log10_rate_constant_per_s": {"rev-vdW-DF2": [-50.5, -38.5, -30.1], "r²SCAN+rVV10": [-53.6, -41.1, -32.3], "optB88-vdW": [-53.9, -41.4, -32.5], "RPBE": [-36.1, -26.6, -20.0], "range": [17.8, 14.8, 12.5], "range_without_RPBE": [3.4, 2.9, 2.4]}}, "in_rev-vdW-DF2": {"bonded": "Rh to 1 Rh; F to 1 Al (×4)", "bonds_to_the_slab_Å": {"Rh1–Rh(s)": [2.51], "F2–Al(s)": [1.84], "F3–Al(s)": [1.84], "F4–Al(s)": [1.84], "F5–Al(s)": [1.84]}, "own_bonds_Å": {"Rh1–F2": 2.07, "Rh1–F3": 2.08, "Rh1–F4": 2.08, "Rh1–F5": 2.07}, "bader_charge_e": -2.24, "bader_charges_e": {"Rh1": 0.91, "F2": -0.79, "F3": -0.79, "F4": -0.79, "F5": -0.79}, "work_function_eV": {"clean": 5.05, "with_it": 5.36}, "d_band_centre_of_the_bonded_atoms_when_clean_eV": -1.61, "largest_move_of_a_slab_atom_Å": 0.28, "wavenumbers_cm-1": "78 89 113 169 182 205 219 345 346 359 368 377 383 386 386", "poses_and_their_eV_above_it_on_the_structures_mesh": [["Rh to 1 Rh; F to 1 Al (×4)", 0.0], ["Rh to 2 Al and 2 Rh; F to 1 Al (×3); F to 1 Rh", 1.08]], "structure_Å": "Rh1 0.00 0.00 2.14; F2 2.06 0.23 2.03; F3 -2.06 -0.23 2.03; F4 0.47 -2.02 2.03; F5 -0.47 2.02 2.03; Rh(s) 0.00 0.00 -0.37; Al(s) 2.58 0.00 0.28; Al(s) -2.58 0.00 0.28; Al(s) 0.86 -2.43 0.28; Al(s) -0.86 2.43 0.28"}, "run_times": ["a search for a fragment's poses with the learned potential PET-MAD (69 atoms): 295 s on 16 vCPUs (AMD EPYC).", "relaxations with a learned potential, and not DFT (69 atoms): 21 s on one shared H100.", "rev-vdW-DF2 relaxation of a slab, 3 runs (64 to 69 atoms): 21 to 76 s each on 16 vCPUs (AMD EPYC).", "rev-vdW-DF2 single point on a slab, with a search for lower electronic states, 3 runs (64 to 69 atoms): 12 to 262 s each on 16 vCPUs (AMD EPYC).", "r²SCAN+rVV10 single point on a slab, with a search for lower electronic states, 2 runs (64 to 69 atoms): 55 to 163 s each on 16 vCPUs (AMD EPYC, Intel Xeon).", "optB88-vdW single point on a slab, with a search for lower electronic states, 2 runs (64 to 69 atoms): 19 to 30 s each on 16 vCPUs (AMD EPYC).", "RPBE single point on a slab, with a search for lower electronic states, 2 runs (64 to 69 atoms): 16 to 127 s each on 16 vCPUs (AMD EPYC, Intel Xeon).", "rev-vdW-DF2 force constants of an adsorbate by finite differences in the DFT code (69 atoms): 215 s on 16 vCPUs (AMD EPYC)."]}